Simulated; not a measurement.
{"material": "amorphous SiO₂/largely crystalline HfO₂ with an oxide layer of Mo, at 10.9×10¹⁴ cations/cm²", "family": "thinner and thicker dipole layers between amorphous silica and largely crystalline hafnia", "design": {"dopant": "Mo", "codopant": null, "share": 50, "cations": 12}, "added_cations_1e14_per_cm2": {"Mo": 10.88}, "method": "Learned potentials made this structure. NEP89 quenched the two films, and PET-MAD relaxed them, and then, with every mass set to 25 u, melted the middle of the stack at 5000 K, held it at 3200 K for 4.5 ps, cooled it to 1400 K in 9 ps and then to 100 K, and relaxed it. r²SCAN at 500 eV (PAW, Γ point, dipole correction) then relaxed it for up to 12 steps, towards 0.12 eV/Å. Atoms tagged 0 stayed where the potentials put them, and those tagged 2 moved as one body. The undoped stacks' and crystalline oxides' values were calculated beforehand in the DFT code, with the same PAW files. A threshold shift is the vacuum step of a blank, which is the same stack with a layer of HfO₂, less this stack's. The blank's layer has as many cations as this one. What HSE06 adds to the blank is taken from a blank with eight. No cell was tested for whether bonds still join the silica to the hafnia.", "check_against_measurements": "At this dose the method failed its check. With La, Al and Y, mean shifts from the blank were 0.37 V off, where predicting no shift gives 0.29, though the three came out in the measured order. From the stack with no layer, which wasn't the check's zero, they were 0.20 V off. The measured values were interpolated or scaled from other doses, and the other elements and quantities are unchecked at this one. No measured shift was compared for Mo.", "limits": "There is no silicon channel, gate metal or fixed charge, and the layer was put at the interface by hand. The potentials have no explicit long-range electrostatics. PET-MAD's energies favour large dipoles more than r²SCAN's do, so it probably exaggerates differences between layers. The slab's free faces can set its gap. The melt's height is fixed by an assumed volume for each oxide, which the added thickness mostly repeats.", "note": "This is one small glass. Its step scatters from glass to glass by 0.6 to 1.2 V, depending on the layer, so only the mean of many is a prediction. A state's shares are as the DFT code divides it among the atoms, and another division would give other shares.", "zero_of_the_shifts": "The blank only adds HfO₂ to HfO₂, which should shift nothing, yet its vacuum step lies 0.41 ± 0.05 V from that of the stack with no layer, for an unknown cause. So the zero of these shifts is unsure by about that much, and those from the blank were mostly more negative than the measured ones.", "threshold_shift_of_all_cells_V": {"mean": -0.455, "standard_error": 0.092, "cells": 126, "mean_from_the_stack_with_no_layer": -0.041}, "r2SCAN": {"vacuum_step_hafnia_less_silica_eV": -0.993, "slab_gap_eV": 1.824, "highest_filled_state_shares": {"O": 0.95, "Si": 0.0, "Hf": 0.05, "Mo": 0.0}, "lowest_empty_state_shares": {"O": 0.4, "Si": 0.02, "Hf": 0.02, "Mo": 0.57}, "threshold_shift_V": -1.078, "largest_force_left_eV_per_angstrom": 0.104, "dopants": {"Mo": {"effective_coordination_number": 3.99, "oxygen_bond_angstrom": 1.788, "share_of_its_oxygens_on_Si": 0.15, "share_of_its_oxygens_on_Hf": 0.52}}, "Si_O_Si_bridges": 45, "oxygens_on_one_Si": 7, "O_O_bonds": 0}, "structure_from_the_learned_potentials": {"cell_angstrom": [10.5, 10.5, 33.0], "elements": "O O O Si O O Si Si O O O O O O Si O O Si Si O O O Si O O Si Si Si Si O O O Si Si O O O O O O O O O Si O Si O O O O O O Si Si Si O Si O Si O Si O O Si O Si Si O O O O O O O Hf Hf O O O Hf O O O Hf O Hf Hf O O O O Hf O Hf O O Hf O Hf O Hf O O Hf O Hf O O O O O O Hf O O O O Hf Hf Hf O O O O O Hf O Hf O O O Hf Hf Hf O O Hf O Hf O O O O O Mo Mo Mo O Mo O O O Mo Mo O O O O O Mo O Mo O O O O O Mo Mo O O O Mo O O O O O O O O Mo O O O O O O O O O O", "tags": "010101000100110001111001111100000010100001110011001100111000000011110011212111122111122221111111211112222122122221112211222111121211211221221121111111111111111111111111111111111111111111111111", "positions_angstrom": [[1.491, 1.993, 8.79], [2.122, 4.516, 9.89], [9.067, 2.102, 5.285], [4.813, 9.293, 11.606], [9.126, 8.83, 7.442], [2.595, 7.171, 10.009], [10.117, 4.784, 8.166], [3.852, 3.66, 6.454], [1.049, 8.034, 7.509], [3.614, 8.649, 12.504], [8.272, 7.332, 5.442], [5.706, 0.946, 8.012], [7.237, 2.225, 9.66], [0.203, 10.206, 8.86], [5.2, 6.271, 7.068], [8.322, 10.027, 5.247], [3.523, 3.583, 8.014], [0.79, 0.901, 9.726], [2.432, 5.779, 10.828], [0.643, 3.578, 12.073], [9.005, 9.467, 11.679], [2.605, 4.09, 5.541], [10.39, 8.672, 8.445], [1.966, 0.356, 10.667], [2.118, 2.186, 18.83], [7.328, 2.486, 11.249], [7.547, 10.067, 11.41], [10.008, 3.36, 10.929], [1.323, 4.971, 5.916], [8.034, 4.657, 5.638], [4.728, 7.453, 6.062], [4.507, 6.543, 8.516], [7.152, 0.854, 8.763], [3.943, 8.838, 6.358], [4.794, 8.569, 10.174], [4.949, 4.838, 6.364], [10.028, 4.492, 9.748], [9.481, 3.463, 7.462], [6.614, 1.457, 5.566], [8.233, 0.871, 7.544], [0.058, 4.29, 5.176], [7.334, 10.126, 9.784], [1.361, 6.01, 11.989], [3.811, 7.837, 9.157], [1.112, 4.947, 7.544], [1.286, 8.006, 5.896], [10.132, 1.796, 10.466], [3.395, 2.417, 10.511], [4.82, 10.1, 5.931], [6.773, 6.34, 7.329], [8.541, 3.487, 11.613], [10.204, 7.908, 9.878], [9.26, 3.594, 5.845], [5.319, 1.043, 6.421], [2.629, 3.101, 9.258], [2.354, 5.542, 21.771], [3.107, 1.161, 11.616], [9.29, 6.03, 7.527], [9.034, 8.709, 5.818], [0.013, 8.662, 5.168], [8.076, 6.075, 6.445], [2.578, 8.879, 5.508], [1.52, 6.485, 5.419], [8.101, 0.973, 5.921], [6.366, 9.177, 12.08], [2.186, 9.331, 12.994], [10.04, 8.228, 11.486], [0.893, 8.714, 12.24], [3.565, 8.89, 7.937], [4.25, 2.17, 6.025], [4.534, 0.378, 11.463], [7.46, 1.075, 12.007], [6.867, 5.361, 27.125], [4.661, 6.968, 22.956], [4.155, 5.598, 27.225], [3.596, 5.351, 23.421], [2.085, 3.969, 23.815], [1.529, 1.98, 21.747], [6.924, 10.471, 23.582], [4.271, 1.696, 27.265], [8.179, 0.247, 27.267], [9.861, 3.526, 23.028], [4.932, 3.984, 22.938], [8.505, 2.102, 23.186], [8.015, 3.052, 16.312], [6.936, 7.289, 26.439], [1.373, 3.554, 25.656], [5.233, 7.311, 27.658], [10.453, 3.479, 27.244], [10.225, 5.568, 21.78], [4.955, 2.931, 19.873], [4.101, 9.758, 19.151], [6.132, 4.986, 16.532], [0.806, 7.167, 21.173], [8.248, 1.42, 24.984], [3.065, 4.508, 19.42], [9.529, 9.069, 27.06], [2.124, 8.444, 21.901], [1.237, 0.017, 21.64], [8.715, 9.269, 18.73], [1.076, 3.814, 21.981], [7.995, 8.047, 27.832], [8.282, 6.171, 25.294], [9.145, 5.098, 26.819], [5.662, 1.945, 25.832], [5.937, 3.848, 21.306], [2.685, 2.105, 26.183], [4.865, 5.385, 25.41], [9.379, 0.459, 22.329], [2.301, 5.011, 26.662], [2.95, 10.488, 27.424], [8.454, 9.002, 25.35], [6.357, 3.867, 25.677], [5.162, 5.675, 20.72], [3.402, 9.594, 25.173], [10.349, 3.742, 20.042], [10.228, 6.758, 27.305], [4.144, 8.925, 26.894], [5.97, 7.588, 21.521], [3.312, 8.604, 23.444], [4.602, 3.646, 27.739], [5.463, 0.006, 27.385], [7.99, 3.285, 26.723], [4.403, 1.226, 22.828], [10.077, 7.372, 23.568], [8.955, 5.567, 23.465], [4.996, 9.215, 22.427], [9.356, 1.79, 26.602], [7.851, 6.992, 17.011], [0.177, 0.341, 27.212], [4.528, 7.982, 20.067], [4.122, 5.257, 15.987], [6.799, 0.105, 25.759], [8.774, 8.814, 23.098], [7.848, 4.724, 21.329], [2.848, 7.339, 27.12], [1.658, 0.209, 25.691], [7.142, 7.1, 19.754], [1.265, 6.816, 25.913], [5.77, 8.76, 25.492], [0.334, 1.818, 25.131], [10.486, 5.126, 25.18], [0.807, 8.785, 26.028], [6.883, 2.097, 21.982], [3.712, 2.574, 18.495], [8.868, 10.404, 20.266], [5.743, 0.455, 22.164], [4.408, 7.196, 15.331], [3.639, 6.148, 19.534], [7.614, 7.124, 22.782], [9.842, 5.203, 16.882], [8.186, 5.302, 14.741], [9.116, 4.977, 19.95], [7.912, 6.625, 13.447], [5.458, 0.226, 20.4], [9.876, 6.517, 19.529], [2.058, 7.04, 19.531], [0.215, 7.94, 16.809], [10.124, 8.821, 21.372], [3.658, 8.8, 15.653], [7.526, 9.314, 21.347], [4.575, 3.961, 12.665], [0.371, 6.375, 14.373], [4.322, 6.229, 17.916], [2.127, 8.892, 14.592], [3.232, 9.009, 17.362], [8.038, 4.58, 18.567], [1.055, 4.754, 13.526], [0.5, 6.393, 16.226], [3.85, 5.29, 11.636], [6.011, 3.318, 11.78], [5.956, 8.952, 17.94], [7.878, 4.697, 16.532], [1.667, 10.243, 23.62], [0.174, 3.791, 14.609], [5.144, 4.412, 14.249], [2.653, 10.309, 20.248], [3.777, 3.54, 16.946], [2.72, 4.713, 14.135], [10.495, 0.462, 19.944], [7.516, 3.959, 24.041], [7.406, 8.06, 18.297], [7.629, 8.039, 14.308], [9.269, 6.95, 12.168], [7.98, 1.258, 19.808], [6.479, 6.194, 12.634], [4.724, 10.002, 15.186], [2.183, 5.905, 16.519], [3.633, 2.508, 12.881], [2.514, 6.931, 24.327], [4.395, 1.003, 18.016], [2.401, 0.436, 12.983]]}, "structure_after_r2SCAN": {"cell_angstrom": [10.5, 10.5, 33.0], "elements": "O O O Si O O Si Si O O O O O O Si O O Si Si O O O Si O O Si Si Si Si O O O Si Si O O O O O O O O O Si O Si O O O O O O Si Si Si O Si O Si O Si O O Si O Si Si O O O O O O O Hf Hf O O O Hf O O O Hf O Hf Hf O O O O Hf O Hf O O Hf O Hf O Hf O O Hf O Hf O O O O O O Hf O O O O Hf Hf Hf O O O O O Hf O Hf O O O Hf Hf Hf O O Hf O Hf O O O O O Mo Mo Mo O Mo O O O Mo Mo O O O O O Mo O Mo O O O O O Mo Mo O O O Mo O O O O O O O O Mo O O O O O O O O O O", "tags": "010101000100110001111001111100000010100001110011001100111000000011110011212111122111122221111111211112222122122221112211222111121211211221221121111111111111111111111111111111111111111111111111", "positions_angstrom": [[1.491, 1.993, 8.79], [2.103, 4.503, 9.873], [9.067, 2.102, 5.285], [4.805, 9.267, 11.603], [9.126, 8.83, 7.442], [2.593, 7.162, 10.003], [10.117, 4.784, 8.166], [3.852, 3.66, 6.454], [1.049, 8.034, 7.509], [3.626, 8.564, 12.485], [8.272, 7.332, 5.442], [5.706, 0.946, 8.012], [7.198, 2.224, 9.661], [0.212, 10.201, 8.873], [5.2, 6.271, 7.068], [8.322, 10.027, 5.247], [3.523, 3.583, 8.014], [0.734, 0.937, 9.723], [2.421, 5.763, 10.812], [0.556, 3.541, 12.048], [9.001, 9.446, 11.677], [2.605, 4.09, 5.541], [10.39, 8.672, 8.445], [1.844, 0.449, 10.76], [1.884, 2.038, 18.865], [7.271, 2.478, 11.251], [7.546, 10.062, 11.414], [9.922, 3.37, 10.896], [1.323, 4.971, 5.916], [8.034, 4.657, 5.638], [4.728, 7.453, 6.062], [4.507, 6.543, 8.516], [7.152, 0.854, 8.763], [3.943, 8.838, 6.358], [4.807, 8.552, 10.165], [4.949, 4.838, 6.364], [9.992, 4.526, 9.749], [9.481, 3.463, 7.462], [6.614, 1.457, 5.566], [8.233, 0.871, 7.544], [0.058, 4.29, 5.176], [7.341, 10.13, 9.786], [1.348, 5.96, 11.971], [3.811, 7.833, 9.154], [1.112, 4.947, 7.544], [1.286, 8.006, 5.896], [10.028, 1.83, 10.378], [3.387, 2.42, 10.542], [4.82, 10.1, 5.931], [6.773, 6.34, 7.329], [8.461, 3.518, 11.591], [10.189, 7.89, 9.863], [9.26, 3.594, 5.845], [5.319, 1.043, 6.421], [2.638, 3.086, 9.267], [2.019, 5.205, 21.784], [3.06, 1.139, 11.683], [9.29, 6.03, 7.527], [9.034, 8.709, 5.818], [0.013, 8.662, 5.168], [8.076, 6.075, 6.445], [2.578, 8.879, 5.508], [1.52, 6.485, 5.419], [8.101, 0.973, 5.921], [6.357, 9.186, 12.081], [2.19, 9.207, 13.002], [10.022, 8.194, 11.472], [0.89, 8.641, 12.216], [3.565, 8.89, 7.937], [4.25, 2.17, 6.025], [4.469, 0.337, 11.448], [7.466, 1.074, 12.013], [6.515, 5.024, 27.176], [4.348, 6.654, 22.964], [3.803, 5.261, 27.276], [3.272, 5.052, 23.466], [1.76, 3.666, 23.869], [1.207, 1.643, 21.822], [6.502, 10.253, 23.644], [3.92, 1.359, 27.316], [7.827, -0.09, 27.318], [9.503, 3.19, 23.035], [4.59, 3.703, 22.898], [8.133, 1.773, 23.249], [8.166, 2.902, 16.191], [6.585, 6.952, 26.49], [1.021, 3.217, 25.707], [4.882, 6.974, 27.709], [10.101, 3.142, 27.295], [9.911, 5.318, 21.837], [4.686, 2.691, 19.852], [3.867, 9.551, 19.156], [6.07, 4.578, 16.464], [0.631, 6.81, 21.126], [7.907, 1.08, 25.039], [2.921, 4.35, 19.291], [9.178, 8.732, 27.111], [1.897, 8.124, 21.889], [0.979, -0.333, 21.654], [8.498, 8.906, 18.845], [0.751, 3.47, 22.064], [7.644, 7.71, 27.883], [7.93, 5.834, 25.345], [8.793, 4.761, 26.87], [5.31, 1.608, 25.883], [5.653, 3.569, 21.313], [2.334, 1.768, 26.234], [4.513, 5.048, 25.461], [8.995, 0.103, 22.408], [1.949, 4.674, 26.713], [2.598, 10.15, 27.475], [8.102, 8.665, 25.401], [6.005, 3.53, 25.728], [4.914, 5.43, 20.716], [3.072, 9.295, 25.222], [10.108, 3.443, 20.117], [9.876, 6.421, 27.356], [3.793, 8.588, 26.945], [5.709, 7.326, 21.586], [2.996, 8.285, 23.506], [4.25, 3.309, 27.79], [5.111, -0.331, 27.436], [7.638, 2.948, 26.774], [3.989, 0.98, 22.859], [9.762, 7.022, 23.787], [8.66, 5.229, 23.548], [4.673, 8.93, 22.472], [9.004, 1.453, 26.653], [7.618, 6.732, 17.008], [-0.175, 0.004, 27.263], [4.333, 7.765, 20.074], [4.086, 5.086, 16.001], [6.447, -0.232, 25.81], [8.539, 8.434, 23.193], [7.566, 4.399, 21.261], [2.496, 7.002, 27.171], [1.307, -0.128, 25.742], [6.9, 6.794, 19.785], [0.913, 6.479, 25.964], [5.418, 8.423, 25.542], [-0.018, 1.486, 25.174], [10.124, 4.762, 25.223], [0.455, 8.448, 26.079], [6.528, 1.811, 22.005], [3.468, 2.388, 18.456], [8.554, 10.066, 20.39], [5.344, 0.201, 22.239], [4.471, 7.01, 15.326], [3.526, 5.964, 19.46], [7.342, 6.784, 22.826], [9.806, 5.14, 16.817], [8.116, 5.212, 14.706], [8.907, 4.701, 19.984], [7.904, 6.586, 13.441], [5.132, -0.011, 20.456], [9.73, 6.214, 19.541], [1.913, 6.792, 19.479], [0.072, 7.877, 16.759], [9.885, 8.44, 21.488], [3.633, 8.572, 15.649], [7.227, 8.967, 21.417], [4.453, 3.879, 12.637], [0.249, 6.296, 14.325], [4.334, 6.024, 17.875], [2.116, 8.666, 14.564], [3.111, 8.744, 17.333], [7.976, 4.336, 18.479], [0.982, 4.694, 13.499], [0.437, 6.346, 16.181], [3.836, 5.26, 11.61], [5.921, 3.247, 11.788], [5.772, 8.737, 17.993], [7.844, 4.512, 16.477], [1.341, 9.87, 23.649], [0.17, 3.703, 14.606], [5.089, 4.364, 14.174], [2.353, 10.013, 20.2], [3.548, 3.386, 16.906], [2.672, 4.604, 14.04], [10.175, 0.155, 20.073], [7.166, 3.613, 24.073], [7.175, 7.766, 18.337], [7.69, 8.002, 14.319], [9.243, 6.911, 12.136], [7.635, 0.859, 19.841], [6.453, 6.252, 12.627], [4.678, 9.81, 15.234], [2.155, 5.918, 16.407], [3.511, 2.407, 12.899], [2.188, 6.617, 24.37], [4.101, 0.789, 17.995], [2.408, 0.301, 13.034]]}, "run_times": ["melt and quench of 2 cells with the learned potential PET-MAD, 64 runs (192 atoms): 2,609 to 7,186 s each on 4 vCPUs (AMD EPYC, Intel Xeon).", "r²SCAN relaxation, 127 runs (192 atoms): 134 to 1,825 s each on 16 vCPUs (AMD EPYC, Intel Xeon).", "HSE06 single point, 4 runs (192 atoms): 673 to 874 s each on 16 vCPUs (AMD EPYC)."]}